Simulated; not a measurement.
{"formula": "Cu2HgGeSeS3", "space_group": "Cm", "property": "dielectric response", "method": {"name": "r²SCAN perturbation theory, at 0 K", "program": "dft", "known_error": "In our tests against measurements, in r²SCAN, electronic permittivities were typically 5% off (81 crystals)."}, "notes": ["The values leave out spin–orbit coupling.", "The remaining notes are on the crystal's structure and ground state.", "r²SCAN puts Cu's and Ag's filled d levels too high, so such a compound's gap is typically 0.6 to 1.1 eV too narrow, and can close."], "caution": "Some of these results are doubtful; see the notes after them.", "values": {"static_permittivity": null, "electronic_permittivity": null, "ionic_permittivity": null, "refractive_index": null, "principal_refractive_indices": null, "birefringence": null, "reflectance_below_the_gap": null, "electronic_polarisability_Å3_per_formula_unit": null, "static_permittivity_tensor": null, "electronic_permittivity_tensor": null, "born_charges_e": null, "infrared_active_frequencies_cm-1": null, "permittivity_that_each_adds": null, "other_optical_frequencies_cm-1": null, "highest_polar_longitudinal_frequency_cm-1": null}, "structure": {"cell": {"a": 7.894, "b": 7.877, "c": 6.596, "beta": 126.21}, "sites": [["Cu", "4b", 0, 0.2351, 0], ["Hg", "2a", 0.4911, 0, 0.4839], ["Ge", "2a", 0.9815, 0, 0.4806], ["Se", "2a", 0.3548, 0, 0.7649], ["S", "2a", 0.8938, 0, 0.7505], ["S", "4b", 0.3546, 0.2751, 0.2156]], "relaxed_in": "r²SCAN", "starting_structure": "a calculated one from the Open Quantum Materials Database"}, "ground_state": {"method": "r²SCAN", "program": "dft", "energy_above_hull_meV_per_atom": 24, "magnetic_order": "none"}, "notes_on_the_results": {"notes": ["The k-mesh may be coarse for the vibrations. It wasn't refined further, since a small error in their forces would change the static permittivity by under 4%.", "The numbers that follow are only as calculated, and are too unsure to count as results. In r²SCAN the least direct gap is only 0.24 eV, under our limit of 0.3 eV, below which the response to a field may not be converged.", "Electronic permittivity ε∞, with the ions held: 11.32 along b, and from 11.57 to 12.24 in the plane of a and c, with a mean of 11.71. Well below the gap and above the vibrations, the mean gives a refractive index of 3.422, and the birefringence is 0.134. The least direct gap is only 0.24 eV in r²SCAN, whose gaps are usually too narrow, so the electronic permittivity and the figures that follow from it may be too large. In our tests r²SCAN's ε∞ was 7% above measurement in GaAs, but 29% in Cu₂O, whose band edge has d states.", "Born charges in e, as means over directions: Cu +0.94 (principal values +0.79, +0.93 and +1.10), Hg +2.79 (principal values +2.24, +3.04 and +3.10), Ge +2.88, Se −1.64 (principal values −2.59, −1.49 and −0.84), S1 −1.91 (principal values −3.10, −1.66 and −0.97), S2 −2.01 (principal values −3.15, −1.75 and −1.12).", "Static permittivity, with the ions free and the cell held: 18.0 along b, and from 14.9 to 17.2 in the plane of a and c, with a mean of 16.7. Of the 5.00 that the ions add to the mean permittivity, 0.69 comes from the vibration at 39 cm⁻¹ (kinetic energy 52% Hg, 29% Cu and 13% Se), 0.58 from that at 44 cm⁻¹ (45% Hg, 37% Cu and 13% S) and 0.55 from that at 239 cm⁻¹ (84% S). The polar vibrations' mean frequency, weighted by what each adds and taken over inverse squares, is 72 cm⁻¹.", "Optical vibrations at Γ, without the longitudinal shift, run from 39 to 362 cm⁻¹, and number 21. The lowest optical vibration's kinetic energy is 52% Hg, 29% Cu and 13% Se, and the highest one's 71% S and 28% Ge. With the field that a long polar wave brings, the highest frequency in any direction is 372 cm⁻¹."]}, "run_times": {"this_property": ["r²SCAN DFPT Γ-point phonons, permittivity and Born charges with their ground state (8 atoms, 245 k-points, 11×11×11 k-mesh for the density and further k-points of its own for the field's response): 3.6 min on 16 vCPUs (AMD EPYC)."]}}